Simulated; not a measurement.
{"formula": "SrAgP", "space_group": "P6_3/mmc", "property": "point defect", "of": {"defect": "Dy on Ag's site"}, "method": {"name": "r²SCAN supercell at one k-point, searched from several starting structures in PBEsol, corrected for its size, and set against HSE06's band edges, with the 4f electrons of Dy held in the core, as many as Dy³⁺ has", "program": "VASP 6.6.1, with our DFT code for the band edges and the permittivity, and pydefect 0.10.1 for the correction", "known_error": "This sort of defect wasn't checked systematically, but donors' levels deeper than 0.1 eV were 0.4 eV from measured ones on average, and anion vacancies' 0.6 eV; any level at which the 4f shell of Dy gains or loses an electron is missing, and so is any charge that needs one; formation energies were 0.5 eV off for Schottky and Frenkel pairs, nearly all in halides, and a like calculation of neutral oxygen vacancies was 0.8 eV off."}, "notes": ["Charges from +2 to 0 were calculated, in a supercell of 48 atoms whose images lie 11.3 Å apart. There, at one mean-value k-point, away from Γ, VASP relaxed eleven defect structures with PBEsol, and then, with r²SCAN, the best at each charge that the defect held. A relaxation stops, often at its first step in the second functional, once it is predicted to gain under 4 meV more in the first or 8 meV in the second, and that gain is counted. One that runs out of steps may have up to 50 meV left. The size correction (after Kumagai and Oba) uses a static permittivity of 20 to 24 by axis.", "Only the nearest neighbours are listed, so longer bonds may be left out."], "caution": "Some of these results are doubtful; see the notes after them.", "structure": {"cell": {"a": 4.407, "c": 8.321}, "sites": [["Sr", "2a", 0, 0, 0], ["Ag", "2c", "1/3", "2/3", 0.25], ["P", "2d", "1/3", "2/3", 0.75]], "relaxed_in": "r²SCAN", "starting_structure": "a measured one from the Crystallography Open Database"}, "values": {"host_band_gap_eV": 0.89, "stable_charges": [2, 1, 0], "further_charges_may_be_stable": true, "transition_levels": [{"charges": "+2/+1", "above_valence_band_eV": 0.88, "below_conduction_band_eV": 0.01, "kind": "shallow donor"}, {"charges": "+1/0", "above_valence_band_eV": 0.89, "below_conduction_band_eV": 0.0, "kind": "shallow donor"}], "formation_energy_with_fermi_level_at_valence_band_top_eV": {"+2": 1.89, "+1": 2.76, "0": 3.65}, "formation_energy_with_fermi_level_in_mid_gap_eV": 2.77, "growth_for_these_energies": {"favours_the_defect": "most", "chemical_potentials_from_elements_at_0_K_eV": {"Dy": -2.09, "Ag": -0.02}, "in_equilibrium_with": ["solid SrAg₅ from the Materials Project", "solid DyP from the Materials Project", "solid Sr₃P₂ from the Materials Project"]}}, "ground_state": {"method": "r²SCAN", "program": "our DFT code", "energy_above_hull_meV_per_atom": 0, "magnetic_order": "none"}, "notes_on_the_results": {"notes": ["Aligned by the mean electrostatic potential, HSE06's valence-band top lies 0.28 eV below r²SCAN's, and its conduction-band bottom 0.03 eV above r²SCAN's, whose gap is 0.58 eV with the supercell's settings. Unless it is said below, a deep level stays put while those edges move, so its depth changes by that edge's shift.", "The level (+2/+1) is shallow: no deeper state of its electron was found by a search that began in PBEsol, and a hydrogen-like model with a calculated band mass of 0.11 free-electron masses binds it by roughly 0.013 eV. The level (+1/0) is shallow: no deeper state of its electron was found by a search that began in PBEsol, and a hydrogen-like model with a calculated band mass of 0.11 free-electron masses binds it by under 0.01 eV.", "At a charge of +2, it has 4 P at 2.67 to 2.85 Å and 1 Sr at 3.25 Å, where Ag had 3 P at 2.54 Å and 1 Sr at 3.29 Å, and lies 0.8 Å off the site.", "At a charge of 0 it or the atoms near it can rearrange, but the best such structure that was found misses being stable by 0.09 eV where it comes nearest: it has 3 P at 2.64 Å, where Ag had 3 P at 2.54 Å.", "The 4f electrons of Dy are held in the core, so any band edge, level or trapping that they would bring is left out. No run was made at a negative charge, since the search stops where PBEsol shows no level of the defect's own for more electrons, so such a state isn't ruled out.", "The remaining notes are on the crystal's structure and ground state.", "At its size, the gap in r²SCAN is typically 20 to 40% too narrow, by our tests, and can be under half the real one."]}, "run_times": {"this_property": ["Our DFT code, r²SCAN single point (6 atoms, 75 k-points): 5 s on 4 vCPUs (AMD EPYC).", "Our DFT code, HSE06 single point with band energies (6 atoms, 144 k-points, bands at 1 k-point): 20 s on 16 vCPUs (AMD EPYC).", "Our DFT code, r²SCAN single point with band energies (6 atoms, 196 k-points, bands at 4 k-points): 8 s on 4 vCPUs (AMD EPYC).", "Our DFT code, r²SCAN DFPT Γ-point phonons, permittivity and Born charges with their ground state (6 atoms, 405 k-points, further k-points of its own for the field's response): 49 s on 16 vCPUs (AMD EPYC).", "pydefect, finite-size charge corrections, 8 runs: 2 to 3 s each on 4 vCPUs (AMD EPYC), summing to 19 s.", "Its runs, timed or not, include those on the perfect crystal, and any on an element, but not those behind its hull of competing phases."]}}